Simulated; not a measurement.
{"formula": "SrCrO4", "space_group": "I4_1/a", "property": "point defect", "of": {"defect": "P on Cr's site"}, "method": {"name": "DD-RSH-CAM supercell at one k-point, with the atoms held where r²SCAN left them after a search in PBEsol, and corrected for its size", "program": "VASP 6.6.1, with our DFT code for the band gap and the permittivities, and pydefect 0.10.1 for the correction", "known_error": "Four deep acceptors' levels were 0.4 to 1.2 eV deeper than measured."}, "notes": ["Charges from +1 to −1 were calculated, in a supercell of 60 atoms whose images lie 10.3 Å apart. There, at one mean-value k-point, away from Γ, VASP relaxed ten defect structures with PBEsol, and then, with r²SCAN, the best at each charge that the defect held. A relaxation stops, often at its first step in the second functional, once it is predicted to gain under 4 meV more in the first or 8 meV in the second, and that gain is counted. One that runs out of steps may have up to 50 meV left. The size correction (after Kumagai and Oba) uses a static permittivity of 8.1 to 12.0 by axis.", "VASP then ran DD-RSH-CAM on three of the defect's structures and on the perfect cell, with the atoms held. Those are the states that were stable in r²SCAN or might become so, and the hybrid hasn't tested any other charge. The valence-band top is the perfect cell's highest level, moved by r²SCAN's step from its k-point to the true top, and the gap of 5.7 eV is DD-RSH-CAM's by our DFT code. DD-RSH-CAM's share of exact exchange falls from 100% at short range to 28% at long range, which is the inverse of the crystal's electronic permittivity, and is half way between at 0.3 Å. Where a band edge is made of d levels whose shell isn't full, DD-RSH-CAM's gap can be far too wide: by 1 to 3 eV in the monoxides from MnO to NiO (Liu et al., 2020, J. Phys.: Condens. Matter 32, 015502). In our tests it is 0.7 eV too wide in TiO₂, whose shell is empty, and in LiCoO₂, whose cobalt has no moment, it is 6.5 eV where HSE06 gives 4.2.", "Only the nearest neighbours are listed, so longer bonds may be left out.", "The remaining notes are on the crystal's structure and ground state.", "In a chromate or an alkali metal's vanadate, the gap in r²SCAN can be too wide, as four were by 15 to 23% in our tests."], "caution": "Some of these results are doubtful; see the notes after them.", "structure": {"origin_choice": 2, "cell": {"a": 5.189, "c": 12.325}, "sites": [["Sr", "4a", 0, 0.25, 0.125], ["Cr", "4b", 0, 0.25, 0.625], ["O", "16f", 0.1067, 0.0101, 0.6995]], "relaxed_in": "r²SCAN", "starting_structure": "a calculated one from the Open Quantum Materials Database"}, "values": {"host_band_gap_eV": 5.67, "stable_charges": [0, -1], "further_charges_may_be_stable": true, "transition_levels": [{"charges": "0/-1", "above_valence_band_eV": 2.65, "below_conduction_band_eV": 3.02}]}, "ground_state": {"method": "r²SCAN", "program": "our DFT code", "energy_above_hull_meV_per_atom": 14, "magnetic_order": "none"}, "notes_on_the_results": {"notes": ["As the Fermi level rises through the gap, the defect's charge goes from 0 to −1. (0/−1) lies 2.65 eV above the valence-band top and 3.02 eV below the conduction-band bottom. No positive state was found to be stable in the gap (but no starting structure put a second hole into the first one's distortion).", "Counting from the valence-band top, the study from r²SCAN's energies, in HSE06's gap of 3.8 eV, has (0/−1) at 1.95 eV. That puts (0/−1) 1.90 eV below HSE06's conduction-band bottom. That study's energy at a charge of 0 isn't plain r²SCAN's, whose self-interaction tends to spread a carrier. The trapped hole's energy is taken from its orbital, as calculated in the same structure without that carrier.", "At a charge of −1, it has 4 O at 1.55 Å, where Cr had 4 O at 1.64 Å. At a charge of 0, with one unpaired electron and 85% of the atoms' spin on two O, it has 4 O at 1.52 to 1.57 Å, where Cr had 4 O at 1.64 Å.", "At a charge of 0, DD-RSH-CAM leaves a force of 2.0 eV/Å, net of any in the perfect cell, on an atom, so that state might gain up to some tenths of an eV by relaxing. With self-interaction taken out, the study in r²SCAN traps a hole 1.95 eV from the valence-band top, at a charge of 0. Methods can differ by half an eV or more on such a carrier, even on one structure.", "The remaining notes are on the crystal's structure and ground state.", "The crystal lies 14 meV per atom above another structure of this formula, a measured one (COD 9014695) in space group P2_1/c."]}, "run_times": {"this_property": ["Our DFT code, r²SCAN DFPT permittivity and Born charges with their ground state (12 atoms, 128 k-points, further k-points of its own for the field's response): 9 s on 16 vCPUs (AMD EPYC).", "Our DFT code, RPA@r²SCAN dielectric matrix at one q-point with its ground state (12 atoms, 9 k-points, 692 empty bands, 150 eV screening cutoff): 8 s on 16 vCPUs (AMD EPYC).", "Our DFT code, DD-RSH-CAM single point (12 atoms, 75 k-points): 27 s on 16 vCPUs (Intel Xeon).", "Our DFT code, DD-RSH-CAM's screened stand-in single point with band energies (12 atoms, 75 k-points, bands at 2 k-points): 63 s on 16 vCPUs (Intel Xeon).", "Our DFT code, r²SCAN single point (12 atoms, 75 k-points): 6 s on 4 vCPUs (Intel Xeon 6975P-C).", "Our DFT code, HSE06 single point with band energies (12 atoms, 75 k-points, bands at 2 k-points): 30 s on 16 vCPUs (Intel Xeon).", "Our DFT code, r²SCAN single point with band energies (12 atoms, 128 k-points, bands at 4 k-points): 11 s on 4 vCPUs (Intel Xeon).", "Our DFT code, r²SCAN DFPT Γ-point phonons, permittivity and Born charges with their ground state (12 atoms, 128 k-points, further k-points of its own for the field's response): 23 s on 16 vCPUs (AMD EPYC).", "pydefect, finite-size charge corrections, 16 runs: 2 to 3 s each on 4 vCPUs, summing to 39 s.", "Its runs, timed or not, include those on the perfect crystal, and the semilocal search for the defect's structures."]}}